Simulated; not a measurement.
{"formula": "BaY4Si5O17", "space_group": "P2_1/m", "property": "point defect", "of": {"defect": "Zr on Y's site", "site": ["Y", "4f", 0.3523, 0.6584, 0.0185]}, "method": {"name": "DD-RSH-CAM supercell at one k-point, with the atoms held where r²SCAN left them after a search in PBEsol, and corrected for its size", "program": "VASP 6.6.1, with our DFT code for the band gap and the permittivities, and pydefect 0.10.1 for the correction", "known_error": "Seventeen donors' levels were 0.19 eV from measured ones on average, but the six deeper than 0.1 eV were 0.4 off and the worst 1.7."}, "notes": ["Charges from +1 to −1 were calculated, in a supercell of 162 atoms whose images lie 10.0 Å apart. There, at one mean-value k-point, away from Γ, VASP relaxed twelve defect structures with PBEsol, and then, with r²SCAN, the best at each charge that the defect held. A relaxation stops, often at its first step in the second functional, once it is predicted to gain under 4 meV more in the first or 8 meV in the second, and that gain is counted. One that runs out of steps may have up to 50 meV left. The size correction (after Kumagai and Oba) uses a static permittivity of 8.8 to 10.8 by axis. Of two sites it is on the one that is lowest at a charge of +1, by 0.13 eV in PBEsol. Its other charges were started only there, and on another site its levels may differ.", "VASP then ran DD-RSH-CAM on three of the defect's structures and on the perfect cell, with the atoms held. Those are the states that were stable in r²SCAN or might become so, with any other spin that lay lowest in PBEsol but that neither of the two could hold, and the hybrid hasn't tested any other charge. The valence-band top is the perfect cell's highest level, moved by r²SCAN's step from its k-point to the true top, and the gap of 8.7 eV is DD-RSH-CAM's by our DFT code. DD-RSH-CAM's share of exact exchange falls from 100% at short range to 33% at long range, which is the inverse of the crystal's electronic permittivity, and is half way between at 0.3 Å.", "The exact exchange is cut off at 8.0 Å, the radius of a sphere of the supercell's volume, but the nearest images lie only 10.0 Å apart. A bond's or an ion's electrons spread over an Å or two, so they partly exchange with their own copies, which lowers the valence band, and can put a level in DD-RSH-CAM too high in the gap by perhaps 0.2 eV.", "The remaining notes are on the crystal's structure and ground state.", "The gap in r²SCAN is typically 20 to 30% too narrow, by our tests."], "caution": "Some of these results are doubtful; see the notes after them.", "structure": {"cell": {"a": 5.542, "b": 19.794, "c": 6.881, "beta": 106.65}, "sites": [["Ba", "2e", 0.2433, 0.25, 0.3107], ["Y", "4f", 0.3011, 0.0389, 0.6182], ["Y", "4f", 0.3523, 0.6584, 0.0185], ["Si", "2e", 0.0644, 0.25, 0.7807], ["Si", "4f", 0.1968, 0.0608, 0.0956], ["Si", "4f", 0.2284, 0.6358, 0.4927], ["O", "2a", 0, 0, 0], ["O", "2e", 0.3559, 0.25, 0.9186], ["O", "2e", 0.8665, 0.25, 0.9142], ["O", "4f", 0.0184, 0.1837, 0.6304], ["O", "4f", 0.0437, 0.1284, 0.1151], ["O", "4f", 0.1031, 0.5635, 0.5188], ["O", "4f", 0.3624, 0.6735, 0.703], ["O", "4f", 0.3696, 0.0732, 0.9412], ["O", "4f", 0.3741, 0.0342, 0.3131], ["O", "4f", 0.4194, 0.6295, 0.3516]], "relaxed_in": "r²SCAN", "starting_structure": "a calculated one from the Materials Project"}, "values": {"stable_charges": null, "transition_levels": null}, "ground_state": {"method": "r²SCAN", "program": "our DFT code", "energy_above_hull_meV_per_atom": 0, "magnetic_order": "none"}, "notes_on_the_results": {"notes": ["Its levels in DD-RSH-CAM aren't settled, since the exact exchange reaches too far for a supercell of this shape.", "Counting from the valence-band top, the study from r²SCAN's energies, in HSE06's gap of 6.6 eV, has (+1/0) at 5.29 eV; (0/−1) at 6.43 eV. That puts (+1/0) 1.35 eV and (0/−1) 0.21 eV below HSE06's conduction-band bottom.", "These further numbers aren't settled. By DD-RSH-CAM's own states, at +1, 0 and −1, (+1/0) lies 2.00 eV below the conduction-band bottom, and (0/−1) lies 0.62 eV below the conduction-band bottom."]}, "run_times": {"this_property": ["Our DFT code, r²SCAN DFPT permittivity and Born charges with their ground state (54 atoms, 12 k-points, further k-points of its own for the field's response): 57 s on 16 vCPUs (AMD EPYC).", "Our DFT code, RPA@r²SCAN dielectric matrix at one q-point with its ground state (54 atoms, 3 k-points, 3,017 empty bands, 100 eV screening cutoff): 6.1 min on 16 vCPUs (AMD EPYC).", "Our DFT code, DD-RSH-CAM single point (54 atoms, 10 k-points): 3.6 min on 32 vCPUs (AMD EPYC).", "Our DFT code, DD-RSH-CAM's screened stand-in single point with band energies (54 atoms, 10 k-points, bands at 2 k-points): 4.0 min on 32 vCPUs (AMD EPYC).", "Our DFT code, r²SCAN single point (54 atoms, 12 k-points): 11 s on 16 vCPUs (AMD EPYC).", "Our DFT code, HSE06 single point with band energies (54 atoms, 10 k-points, bands at 2 k-points): 4.4 min on 32 vCPUs (AMD EPYC).", "Our DFT code, r²SCAN single point with band energies (54 atoms, 24 k-points, bands at 4 k-points): 20 s on 16 vCPUs (AMD EPYC).", "Our DFT code, r²SCAN DFPT Γ-point phonons, permittivity and Born charges with their ground state (54 atoms, 12 k-points, further k-points of its own for the field's response): 5.2 min on 16 vCPUs (AMD EPYC).", "pydefect, finite-size charge corrections, 13 runs: 3 to 4 s each on 4 vCPUs, summing to 45 s.", "Its runs, timed or not, include those on the perfect crystal, and the semilocal search for the defect's structures."]}}